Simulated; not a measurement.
{"material": "amorphous SiO₂/largely crystalline HfO₂ with an oxide layer of 50% Ge and 50% Lu", "family": "dipole layers between amorphous silica and largely crystalline hafnia", "design": {"dopant": "Ge", "codopant": "Lu", "share": 50}, "added_cations_1e14_per_cm2": {"Ge": 3.63, "Lu": 3.63}, "method": "Learned potentials made this structure. NEP89 quenched the two films, and PET-MAD relaxed them, and then, with every mass set to 25 u, melted the middle of the stack at 5000 K, held it at 3200 K for 4.5 ps, cooled it to 1400 K in 9 ps and then to 100 K, and relaxed it. r²SCAN at 500 eV (PAW, Γ point, dipole correction) then relaxed it for up to 12 steps, towards 0.12 eV/Å. Atoms tagged 0 stayed where the potentials put them, and those tagged 2 moved as one body. The undoped stacks' and crystalline oxides' values were calculated beforehand in the DFT code, with the same PAW files. A threshold shift is the vacuum step of a blank, which is the same stack with a layer of HfO₂, less this stack's.", "check_against_measurements": "This method missed its check: for six elements, differences between mean shifts were 0.32 V off, where 0.25 was allowed and predicting no change gives 0.44. That supports a large change's direction, and not its size. The other quantities are unchecked. No measured shift was compared for Ge. No measured shift was compared for Lu.", "limits": "There is no silicon channel, gate metal or fixed charge, and the layer was put at the interface by hand. The potentials have no explicit long-range electrostatics. PET-MAD's energies favour large dipoles more than r²SCAN's do, so it probably exaggerates differences between layers. The slab's free faces can set its gap. The melt's height is fixed by an assumed volume for each oxide, which the added thickness mostly repeats.", "note": "This is one small glass. Its step scatters from glass to glass by 0.6 to 1.2 V, depending on the layer, so only the mean of many is a prediction. A state's shares are as the DFT code divides it among the atoms, and another division would give other shares.", "zero_of_the_shifts": "The blank only adds HfO₂ to HfO₂, which should shift nothing, yet its vacuum step lies 0.26 ± 0.05 V from that of the stack with no layer, for an unknown cause. So the zero of these shifts is unsure by about that much, and those from the blank were mostly more negative than the measured ones. This layer's mean shift is negative from the blank and positive from the stack with no layer, so the calculation doesn't show which way it moves a threshold.", "threshold_shift_of_all_cells_V": {"mean": -0.124, "standard_error": 0.075, "cells": 124, "mean_from_the_stack_with_no_layer": 0.142}, "r2SCAN": {"vacuum_step_hafnia_less_silica_eV": -2.505, "slab_gap_eV": 3.572, "highest_filled_state_shares": {"O": 0.89, "Si": 0.03, "Hf": 0.0, "Lu": 0.07, "Ge": 0.0}, "lowest_empty_state_shares": {"O": 0.54, "Si": 0.0, "Hf": 0.29, "Lu": 0.02, "Ge": 0.15}, "threshold_shift_V": 0.934, "largest_force_left_eV_per_angstrom": 0.324, "dopants": {"Ge": {"effective_coordination_number": 4.21, "oxygen_bond_angstrom": 1.795, "share_of_its_oxygens_on_Si": 0.18, "share_of_its_oxygens_on_Hf": 0.65}, "Lu": {"effective_coordination_number": 4.91, "oxygen_bond_angstrom": 2.182, "share_of_its_oxygens_on_Si": 0.55, "share_of_its_oxygens_on_Hf": 0.55}}, "Si_O_Si_bridges": 41, "oxygens_on_one_Si": 14, "O_O_bonds": 0}, "structure_from_the_learned_potentials": {"cell_angstrom": [10.5, 10.5, 29.0], "elements": "O Si Si O O Si Si O O Si O O O O O O Si Si O O O O O Si O O O O O Si O O Si Si Si O O O O O Si O Si O O Si O Si O O O O O O Si Si Si O Si O Si O O O O O Si Si Si O O O O O O O Hf O O Hf Hf O Hf O Hf O O Hf O O O Hf O O Hf O Hf O O Hf O O O O Hf O O O Hf Hf O O O Hf O Hf O Hf O O O Hf O Hf O Hf O O O Hf O O Hf O O Hf O Hf O O O Hf O O Lu O O Lu O O Ge Ge O O O O O Ge Ge O O Lu Lu O O O", "tags": "0111011010010010000011001111000001011000110100110100011000110100110110001221211212112121121222211112112222122112222121112112211212111221221121221111111111111111111111", "positions_angstrom": [[3.617, 1.126, 7.398], [1.405, 1.428, 10.765], [5.757, 2.987, 11.708], [2.976, 9.914, 16.431], [2.63, 7.328, 5.572], [7.828, 2.528, 13.88], [3.297, 5.882, 15.006], [6.095, 4.151, 5.809], [6.796, 9.501, 11.952], [1.507, 3.139, 6.195], [9.418, 0.23, 6.026], [2.141, 8.288, 10.124], [2.141, 4.634, 5.956], [0.182, 6.115, 6.018], [6.151, 2.857, 10.146], [10.441, 2.784, 5.862], [6.279, 2.517, 5.999], [1.749, 6.162, 6.348], [7.219, 9.412, 6.877], [8.988, 1.961, 7.949], [1.104, 2.6, 11.857], [5.03, 1.728, 12.303], [2.459, 2.173, 5.298], [8.832, 9.543, 6.978], [7.252, 3.216, 12.469], [4.942, 6.985, 11.347], [8.64, 8.257, 10.396], [9.312, 9.409, 12.612], [9.32, 8.074, 6.582], [2.61, 7.685, 8.667], [4.846, 8.746, 6.339], [6.202, 2.205, 7.598], [6.778, 5.261, 6.799], [8.262, 9.538, 11.341], [9.443, 6.507, 6.954], [0.221, 1.442, 9.688], [4.195, 6.815, 16.032], [1.699, 2.822, 7.79], [9.465, 6.393, 8.585], [7.808, 2.2, 5.547], [10.301, 8.482, 13.471], [6.897, 6.389, 9.928], [3.26, 8.761, 6.115], [9.044, 5.722, 11.097], [5.09, 1.649, 5.282], [9.194, 1.832, 6.324], [2.769, 1.72, 9.92], [2.179, 9.032, 11.612], [9.324, 9.931, 8.477], [7.768, 3.88, 14.802], [3.969, 6.852, 8.981], [2.619, 8.9, 7.593], [6.53, 4.688, 8.299], [8.466, 0.484, 10.531], [4.947, 5.87, 12.524], [3.077, 2.262, 8.426], [6.088, 8.315, 7.245], [6.265, 6.781, 6.754], [8.533, 6.694, 9.943], [10.279, 4.46, 13.649], [3.602, 1.123, 5.768], [6.235, 5.891, 13.53], [8.343, 5.433, 6.455], [1.749, 6.509, 7.955], [4.915, 4.378, 11.88], [9.796, 4.306, 16.718], [5.746, 3.326, 8.676], [9.316, 0.883, 9.182], [5.425, 7.11, 9.79], [5.972, 8.356, 8.878], [3.092, 10.142, 5.265], [4.138, 3.494, 8.526], [5.448, 9.968, 15.256], [0.372, 7.929, 21.712], [0.421, 9.68, 23.666], [5.967, 0.274, 17.707], [1.787, 9.679, 22.191], [1.449, 10.492, 11.467], [6.505, 9.698, 20.148], [7.036, 2.672, 22.21], [0.52, 7.863, 19.625], [5.624, 0.927, 21.721], [10.402, 5.632, 15.318], [9.627, 7.016, 16.575], [9.627, 4.423, 23.302], [4.865, 4.827, 17.702], [8.479, 9.676, 23.732], [8.283, 6.384, 18.022], [2.175, 4.613, 17.998], [8.147, 4.422, 21.923], [3.718, 4.363, 15.43], [7.036, 6.173, 22.21], [3.222, 9.677, 23.726], [8.481, 6.176, 23.732], [1.786, 2.678, 22.189], [6.886, 1.32, 14.384], [5.811, 7.84, 19.7], [2.083, 7.994, 18.23], [7.983, 1.762, 16.79], [7.039, 9.674, 22.205], [3.594, 9.298, 12.292], [5.225, 2.426, 16.236], [5.666, 2.672, 23.682], [5.62, 4.422, 21.723], [1.785, 6.179, 22.191], [2.902, 7.929, 21.907], [7.051, 7.97, 18.16], [8.15, 7.924, 21.918], [9.626, 7.925, 23.301], [5.813, 4.318, 19.51], [9.827, 5.881, 19.25], [5.621, 7.918, 21.723], [8.48, 2.672, 23.735], [9.628, 0.926, 23.3], [5.666, 6.171, 23.682], [3.351, 6.272, 18.159], [0.37, 4.428, 21.71], [5.521, 0.938, 19.541], [9.446, 8.401, 18.634], [6.99, 6.494, 16.233], [0.423, 2.678, 23.667], [3.58, 3.117, 17.234], [7.004, 6.146, 19.972], [4.369, 4.426, 23.304], [5.665, 9.675, 23.673], [0.713, 4.435, 19.494], [1.737, 6.165, 20.041], [2.904, 0.926, 21.905], [1.405, 2.265, 14.656], [4.369, 7.925, 23.304], [1.634, 2.706, 20.086], [7.736, 9.358, 16.034], [0.833, 1.132, 19.105], [2.9, 4.431, 21.908], [0.422, 6.176, 23.668], [6.026, 8.309, 16.395], [0.375, 0.932, 21.71], [4.37, 0.925, 23.302], [3.686, 10.446, 19.337], [1.169, 9.776, 19.951], [8.152, 0.925, 21.915], [9.488, 9.075, 16.69], [3.223, 2.678, 23.718], [3.223, 6.179, 23.723], [1.38, 0.529, 15.768], [4.46, 2.731, 19.036], [3.629, 6.144, 13.453], [5.985, 4.723, 15.684], [1.755, 6.14, 15.399], [9.618, 7.009, 13.887], [6.313, 0.971, 16.088], [3.219, 9.418, 18.026], [9.312, 1.941, 13.599], [4.596, 8.232, 18.047], [9.891, 2.728, 18.83], [6.762, 2.605, 20.064], [0.121, 9.281, 14.931], [8.719, 3.132, 17.514], [0.351, 2.792, 13.41], [4.457, 6.202, 19.756], [1.178, 8.224, 12.658], [5.264, 10.308, 13.021], [8.291, 5.394, 12.919], [0.018, 0.186, 17.403], [2.082, 1.758, 17.576], [7.476, 4.366, 18.03]]}, "structure_after_r2SCAN": {"cell_angstrom": [10.5, 10.5, 29.0], "elements": "O Si Si O O Si Si O O Si O O O O O O Si Si O O O O O Si O O O O O Si O O Si Si Si O O O O O Si O Si O O Si O Si O O O O O O Si Si Si O Si O Si O O O O O Si Si Si O O O O O O O Hf O O Hf Hf O Hf O Hf O O Hf O O O Hf O O Hf O Hf O O Hf O O O O Hf O O O Hf Hf O O O Hf O Hf O Hf O O O Hf O Hf O Hf O O O Hf O O Hf O O Hf O Hf O O O Hf O O Lu O O Lu O O Ge Ge O O O O O Ge Ge O O Lu Lu O O O", "tags": "0111011010010010000011001111000001011000110100110100011000110100110110001221211212112121121222211112112222122112222121112112211212111221221121221111111111111111111111", "positions_angstrom": [[3.617, 1.126, 7.398], [1.42, 1.45, 10.75], [5.798, 2.939, 11.621], [3.252, 9.856, 16.359], [2.63, 7.328, 5.572], [7.969, 2.419, 13.651], [3.522, 5.753, 14.838], [6.095, 4.151, 5.809], [6.763, 9.36, 11.787], [1.507, 3.139, 6.195], [9.418, 0.23, 6.026], [2.098, 8.288, 10.105], [2.141, 4.634, 5.956], [0.182, 6.115, 6.018], [6.192, 2.726, 10.081], [10.441, 2.784, 5.862], [6.279, 2.517, 5.999], [1.749, 6.162, 6.348], [7.219, 9.412, 6.877], [8.988, 1.961, 7.949], [1.303, 2.653, 11.843], [5.033, 1.742, 12.292], [2.459, 2.173, 5.298], [8.832, 9.543, 6.978], [7.295, 3.181, 12.342], [4.973, 7.008, 11.314], [8.728, 8.222, 10.389], [9.242, 9.458, 12.598], [9.32, 8.074, 6.582], [2.61, 7.685, 8.667], [4.846, 8.746, 6.339], [6.202, 2.205, 7.598], [6.778, 5.261, 6.799], [8.257, 9.508, 11.268], [9.443, 6.507, 6.954], [0.172, 1.493, 9.752], [4.633, 6.627, 15.668], [1.699, 2.822, 7.79], [9.465, 6.393, 8.585], [7.808, 2.2, 5.547], [10.271, 8.572, 13.438], [6.919, 6.391, 9.919], [3.26, 8.761, 6.115], [9.071, 5.675, 11.08], [5.09, 1.649, 5.282], [9.194, 1.832, 6.324], [2.778, 1.67, 9.895], [2.128, 9.041, 11.567], [9.324, 9.931, 8.477], [7.933, 3.709, 14.65], [3.969, 6.852, 8.981], [2.619, 8.9, 7.593], [6.53, 4.688, 8.299], [8.423, 0.469, 10.504], [4.997, 5.798, 12.376], [3.077, 2.262, 8.426], [6.088, 8.315, 7.245], [6.265, 6.781, 6.754], [8.554, 6.668, 9.937], [10.475, 4.52, 13.662], [3.602, 1.123, 5.768], [6.278, 5.777, 13.406], [8.343, 5.433, 6.455], [1.749, 6.509, 7.955], [4.987, 4.352, 11.667], [9.856, 4.568, 16.555], [5.746, 3.326, 8.676], [9.303, 0.89, 9.177], [5.443, 7.11, 9.761], [5.972, 8.356, 8.878], [3.092, 10.142, 5.265], [4.138, 3.494, 8.526], [5.55, 9.745, 14.99], [0.89, 7.876, 21.374], [0.938, 9.627, 23.328], [6.283, 0.164, 17.445], [2.304, 9.625, 21.854], [1.413, 10.508, 11.456], [7.153, 9.638, 19.821], [7.553, 2.618, 21.872], [0.867, 7.821, 19.302], [6.142, 0.873, 21.384], [10.663, 5.849, 15.181], [9.981, 7.224, 16.554], [10.145, 4.369, 22.964], [5.137, 4.678, 17.481], [8.997, 9.623, 23.394], [8.609, 6.159, 17.724], [2.505, 4.456, 17.749], [8.664, 4.368, 21.585], [3.914, 4.217, 15.24], [7.553, 6.119, 21.872], [3.74, 9.623, 23.388], [8.999, 6.122, 23.394], [2.304, 2.624, 21.851], [7.11, 1.129, 14.091], [6.286, 7.882, 19.324], [2.48, 7.842, 17.978], [8.387, 1.629, 16.533], [7.556, 9.62, 21.867], [3.541, 9.287, 12.248], [5.499, 2.196, 15.968], [6.183, 2.618, 23.344], [6.137, 4.368, 21.386], [2.303, 6.125, 21.853], [3.419, 7.875, 21.57], [7.567, 7.966, 17.722], [8.668, 7.87, 21.58], [10.143, 7.871, 22.964], [6.172, 4.207, 19.224], [10.25, 5.963, 18.966], [6.139, 7.864, 21.385], [8.998, 2.618, 23.397], [10.145, 0.872, 22.962], [6.184, 6.117, 23.344], [3.673, 6.12, 18.06], [0.888, 4.374, 21.372], [6.012, 0.844, 19.261], [9.828, 8.759, 18.707], [7.389, 6.333, 15.915], [0.94, 2.624, 23.329], [3.912, 2.928, 16.994], [7.454, 6.132, 19.584], [4.886, 4.372, 22.966], [6.182, 9.621, 23.335], [1.061, 4.358, 19.19], [2.206, 6.052, 19.726], [3.421, 0.873, 21.568], [1.454, 2.223, 14.663], [4.886, 7.871, 22.966], [1.996, 2.661, 19.795], [7.828, 9.556, 15.744], [1.141, 1.049, 18.9], [3.417, 4.377, 21.57], [0.939, 6.122, 23.33], [6.294, 8.105, 16.018], [0.892, 0.878, 21.372], [4.888, 0.871, 22.964], [4.442, 9.924, 19.305], [1.794, 9.731, 19.608], [8.67, 0.871, 21.577], [9.472, 9.214, 16.748], [3.741, 2.624, 23.38], [3.74, 6.126, 23.385], [1.595, 0.382, 15.611], [4.872, 2.564, 18.808], [3.636, 5.979, 13.256], [6.169, 4.611, 15.464], [2.052, 6.136, 15.381], [9.651, 7.065, 13.847], [6.618, 0.656, 15.763], [3.613, 9.259, 17.895], [9.476, 1.982, 13.297], [5.001, 8.015, 17.682], [10.243, 2.781, 18.49], [7.234, 2.541, 19.761], [0.129, 9.326, 14.889], [9.016, 3.066, 17.194], [0.506, 2.84, 13.369], [4.936, 6.14, 19.532], [1.13, 8.253, 12.624], [5.275, 10.254, 12.847], [8.397, 5.355, 12.919], [0.252, 0.214, 17.236], [2.45, 1.586, 17.442], [7.714, 4.219, 17.754]]}, "run_times": ["melt and quench of 2 cells with the learned potential PET-MAD, 64 runs (166 atoms): 2,081 to 5,269 s each on 4 vCPUs (AMD EPYC, Intel Xeon).", "r²SCAN relaxation, 128 runs (166 atoms): 111 to 739 s each on 16 vCPUs (AMD EPYC, Intel Xeon).", "HSE06 single point, 4 runs (166 atoms): 415 to 2,049 s each on 16 vCPUs (AMD EPYC, Intel Xeon)."]}